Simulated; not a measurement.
{"formula": "Na6MgBr6Cl2", "space_group": "Fm-3m", "property": "band gap", "method": {"name": "HSE06, without phonons or spin–orbit coupling, but for the values that name the coupling", "program": "dft"}, "notes": ["The change that spin–orbit coupling makes to the gap is from HSE06 made self-consistent with it."], "values": {"band_gap_eV": 5.78, "gap_type": "direct", "valence_top_at": "Γ", "conduction_bottom_at": "Γ", "least_direct_gap_eV": 5.78, "band_gap_with_spin_orbit_eV": 5.61, "least_direct_gap_with_spin_orbit_eV": 5.61}, "structure": {"cell": {"a": 11.528}, "sites": [["Na", "24d", 0, 0.25, 0.25], ["Mg", "4a", 0, 0, 0], ["Br", "24e", 0.234, 0, 0], ["Cl", "8c", 0.25, 0.25, 0.25]], "relaxed_in": "r²SCAN+rVV10", "starting_structure": "a calculated one, made by putting other elements into a structure from the Materials Project or the Crystallography Open Database and relaxing it with the learned potential PET-OMat"}, "ground_state": {"method": "r²SCAN+rVV10", "program": "dft", "energy_above_hull_meV_per_atom": 21, "band_gap_eV": 5.23, "magnetic_order": "none"}, "notes_on_the_results": {"on_the_method": {"known_error": "In our tests on ten ionic halides to which it gave 4 to 6 eV, HSE06 was 1.1 to 2.6 eV narrower than the measured band gap."}}, "run_times": {"this_property": ["HSE06 single point with band energies (15 atoms, 16 k-points, bands at 2 k-points): 16 s on 16 vCPUs (Intel Xeon).", "r²SCAN+SOC single point with band energies (15 atoms, 16 k-points, with a search for the band edges over many further k-points): 5 s on 16 vCPUs (Intel Xeon).", "HSE06+SOC single point (15 atoms, 16 k-points): 47 s on 16 vCPUs (Intel Xeon).", "r²SCAN single point, 2 runs (15 atoms): 6 s (5×5×5 k-mesh) and 7 s (3×3×3 k-mesh) on 4 vCPUs.", "r²SCAN single point with band energies, 2 runs (15 atoms, 3×3×3 k-mesh): 7 s (bands at 2 k-points) and 12 s (bands at 22 k-points) on 4 vCPUs (Intel Xeon).", "Together these used 20 vCPU-minutes."]}}